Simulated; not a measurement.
{"formula": "In2Te3", "space_group": "C2/m", "property": "orbital make-up of the electronic states", "method": {"name": "r²SCAN+rVV10, with Löwdin's projections of the states", "program": "our DFT code", "known_error": "In our tests on 61 crystals, our DFT code and VASP agreed within 0.05 eV on a centre and 1 point on a share nine times in ten, but another choice of orbitals often changes a share by 10 to 60% of itself, and typically moves a centre by 0.1 eV, or by 0.3 for an early metal's d and 0.7 for a metal's p."}, "notes": ["Our DFT code projects the states on free atoms' orbitals, made orthogonal by Löwdin's method, and our own script averages over energy, so counts and shares are approximate.", "A shell's centre is the mean energy of the middle 80% of its filled states, over all its element's atoms, and its marks are the means around their 10% and 90% points. Its count includes its share of the bonds, so a formally empty shell has one too.", "Energies are from the Fermi level, and states are counted down to −17 eV. A shell may have gaps between its marks, so its centre is a mean and needn't be a level. Weight in a distant band can pull a mark far out, and the centre too.", "Densities of states are of both spins, and are converged to about 5%, except beside narrow peaks and in dips. Those at the Fermi level are averaged over about 0.1 eV, so beside a steep edge they take in its tail.", "The rest of the states lies in shells that aren't named, such as most elements' outer s, or in no orbital, as between the atoms.", "These states are calculated without spin–orbit coupling, which would split In 5p and Te 5p."], "caution": "The crystal's structure or ground state is in some doubt; see the notes after the results.", "structure": {"cell": {"a": 7.325, "b": 12.788, "c": 7.394, "beta": 110.22}, "sites": [["In", "2a", 0, 0, 0], ["In", "2d", 0, 0.5, 0.5], ["In", "4g", 0, 0.3558, 0], ["Te", "4i", 0.2338, 0, 0.7293], ["Te", "8j", 0.2386, 0.3363, 0.7644]], "relaxed_in": "r²SCAN+rVV10", "starting_structure": "a calculated one from the Alexandria database"}, "values": {"filled_shells": {"In 5s": {"electrons_per_atom": 1.1, "centre_eV": -5.59, "lower_mark_eV": -10.3, "upper_mark_eV": -3.2}, "In 5p": {"electrons_per_atom": 1.7, "centre_eV": null, "lower_mark_eV": null, "upper_mark_eV": -1.2}, "Te 5s": {"electrons_per_atom": 1.7, "centre_eV": -10.57, "lower_mark_eV": -11.7, "upper_mark_eV": -6.6}, "Te 5p": {"electrons_per_atom": 4.3, "centre_eV": -2.04, "lower_mark_eV": -5.0, "upper_mark_eV": -0.4}}, "states_at_the_fermi_level_per_eV_per_atom": 0.14, "mean_states_per_eV_per_atom_in_ranges_from_the_fermi_level": {"−1.5 to 0 eV": 0.8, "−0.3 to 0 eV": 0.67, "0 to 0.3 eV": 0.09, "0 to 1.5 eV": 0.21}, "shares_at_the_fermi_level_percent": {"Te 5p": 90, "In 5s": 5, "In 5p": 3, "Te 5s": 1, "the rest": 2}, "states_at_the_fermi_level_per_eV_per_atom_of_its_element": {"In 5s": 0.019, "In 5p": 0.009, "Te 5s": 0.002, "Te 5p": 0.21}}, "ground_state": {"method": "r²SCAN+rVV10", "program": "our DFT code", "energy_above_hull_meV_per_atom": 76, "magnetic_order": "none"}, "notes_on_the_results": {"notes": ["Part of In 5p lies far down, among the s bands, which pull its lower mark down to −11.1 eV, and can pull its centre too, which comes out at −4.65 eV, so neither is given as a value.", "Within 1.5 eV of the Fermi level the density of states, per eV and atom and averaged over about 0.1 eV, is highest (1.05) at −0.45 eV. It stays above half of that from −2.68 to −0.12 eV, which reaches beyond those 1.5 eV. Within 1.5 eV of the Fermi level it is lowest (0.089) at +0.10 eV.", "The remaining notes are on the crystal's structure and ground state.", "The crystal lies 76 meV per atom above another structure of this formula, one from our own calculations in space group Cc.", "The ground state's bands, in r²SCAN+rVV10, touch or overlap only slightly, and that functional can close a real gap.", "Spin–orbit coupling takes the ground state's density of states at the Fermi level from 0.14 to 0.19 per eV per atom."]}, "run_times": {"this_property": ["Our DFT code, r²SCAN+rVV10 single point with density of states (10 atoms, 180 k-points, 1,210-point k-mesh for the density of states): 74 s on 16 vCPUs (Intel Xeon)."]}}